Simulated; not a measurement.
{"material": "ScNiGa₂ on c-BN(001)", "family": "contacts to nitride semiconductors", "design": {"semiconductor": "c-BN", "face": "(001)", "contact": "ScNiGa2"}, "name": "ScNiGa₂ on c-BN(001)", "semiconductor": "c-BN", "semiconductor_face": "(001)", "contact": "ScNiGa2", "contact_structure": "relaxed from COD 1522446", "contact_space_group": "Cmcm", "spin": "none, so any magnetic order is left out", "terminating_element": null, "segregated_element": null, "method": "Periodic cells of alternating semiconductor and contact, each with two interfaces and its own orientation of the contact, which takes the strain. The learned potential PET-MAD chose each cell's endings and arrangement. Our DFT code then relaxed all but the semiconductor's middle in r²SCAN (PAW, 480 eV). A barrier joins r²SCAN's Fermi level to the bulk's HSE06 band edges through the electrostatic potential in that middle, with spin–orbit coupling in the valence edge. It and the interface energy are means of the cell's two interfaces. The interface energy is against the bulk semiconductor and the strained contact, whose strain energy is the learned potential's, at the chemical potentials given, which are in the middle of any range that is left free, and against the pure element for any added atoms. That with no reservoir has each cell at the potentials that favour it least, of those that the two crystals allow. A relaxation has settled once its forces are under 0.12 eV/Å and the next step promises under 0.03 eV, or once they are under 0.35 eV/Å and two steps have gained under 0.03 eV.", "check_against_measurements": {"summary": "This method failed its comparison with measurements on such contacts. Against published electron barriers of 13 contacts on GaN and AlN, it was 1.16 eV off (root mean square), though studies of n-type and p-type layers differ by more than that among themselves. Within one study, the difference between two contacts was 1.00 eV off, which is worse than the 0.42 eV of predicting none. AlGaN₂, BN, most compounds and interface energies are unchecked. That comparison came before the search was made to favour stoichiometric faces, and a rerun of most of its cases was still worse than predicting none. The calculated gaps of GaN and AlN are 3.15 and 5.61 eV, against a measured 3.43 (Liu et al., MRS Proceedings) and 6.02 (Physical Review B 82, 075208, 2010). So these values are this method's, and aren't known to be a real contact's.", "properties": {}}, "notes": ["with one cell, the barrier is that of the arrangement found, and another search could give a different one", "every interface is clean and at 0 K; the search lets the outer 3 to 4 Å of each crystal mix, which for a reactive metal can take up most or all of the contact, as that may be only 11 Å thick", "the search is short and can miss the lowest arrangement, and the barriers have no image lowering or band bending", "the k-mesh is shifted to leave out the zone's centre, so states at a band's very edge aren't sampled; a negative barrier means that the Fermi level lies in the band, and its size is rough", "VASP supplied the band edges' small steps from the k-mesh to the true extrema, and the spin–orbit shift", "in choosing the cells, any more or less N than a stoichiometric face has was priced at whichever end of the semiconductor's range of chemical potentials favours it least"], "electron_barrier_eV": 3.69, "hole_barrier_eV": 2.09, "hse06_band_gap_eV": 5.78, "interface_energy_J_per_m2": 3.14, "interface_energy_with_no_reservoir_J_per_m2": 4.28, "values_are": "means over the cells", "cells_without_a_result": 0, "barrier_standard_error_eV": 0.27, "barrier_standard_error_is": "from the 0.27 eV by which such a contact's cells usually scatter", "chemical_potentials_against_the_elements_eV": {"B": -1.32, "N": -1.32, "Sc": -0.93, "Ni": -0.93, "Ga": -0.46}, "cells": [{"contact_face": "(001)", "contact_strains_percent": [5.7, -2.9], "area_angstrom2": 39.2, "formula": "B60Ga20N60Ni12Sc14", "electron_barrier_eV": 3.69, "hole_barrier_eV": 2.09, "interface_energy_J_per_m2": 3.14, "k_mesh": [6, 4, 1], "largest_force_eV_per_angstrom": 0.349, "relaxation_settled": true, "thickest_mixed_layer_angstrom": 0.0, "contact_atoms": 46, "contact_atoms_over_3.6_angstrom_from_the_semiconductors": 33, "structure_from_the_learned_potential": {"lattice_angstrom": [[-5.11, 0.0, 0.0], [-2.555, -7.665, 0.0], [0.058, 3.281, 36.75]], "species": ["Ni", "Sc", "Sc", "Ni", "Ga", "Ga", "Ga", "Ga", "Ni", "Ni", "Sc", "Sc", "Sc", "B", "B", "B", "N", "N", "N", "N", "N", "N", "B", "B", "B", "B", "B", "B", "N", "N", "N", "N", "N", "N", "B", "B", "B", "B", "B", "B", "N", "N", "N", "N", "N", "N", "B", "B", "B", "B", "B", "B", "N", "N", "N", "N", "N", "N", "B", "B", "B", "B", "B", "B", "N", "N", "N", "N", "N", "N", "B", "B", "B", "B", "B", "B", "N", "N", "N", "N", "N", "N", "B", "B", "B", "B", "B", "B", "N", "N", "N", "N", "N", "N", "B", "B", "B", "B", "B", "B", "N", "N", "N", "N", "N", "N", "B", "B", "B", "B", "B", "B", "N", "N", "N", "N", "N", "N", "B", "B", "B", "B", "B", "B", "N", "N", "N", "N", "N", "N", "B", "B", "B", "Sc", "Sc", "Sc", "Ni", "Ni", "Ga", "Ga", "Ga", "Ga", "Ni", "Sc", "Sc", "Ni", "Ga", "Ga", "Ga", "Ga", "Sc", "Sc", "Ni", "Ni", "Ga", "Ga", "Ga", "Ga", "Sc", "Sc", "Ni", "Ni", "Ga", "Ga", "Ga", "Ga"], "cartesian_positions_angstrom": [[-6.59, -4.642, -13.791], [-3.96, -5.673, -13.662], [-5.222, -1.785, -13.576], [-2.632, -0.782, -13.437], [-6.531, -6.697, -12.385], [-2.78, -3.001, -12.344], [-5.284, -4.023, -11.853], [-3.679, -7.579, -11.551], [-1.225, -2.054, -10.812], [-5.165, -6.116, -10.576], [-2.58, -4.979, -10.358], [-3.718, -1.12, -9.96], [-5.144, -3.729, -9.169], [-1.249, -1.35, -8.952], [-4.108, -6.429, -8.932], [-6.144, -6.39, -8.878], [-1.28, -0.037, -8.182], [-3.841, -2.508, -8.142], [-3.829, -5.209, -8.134], [-6.417, -5.14, -8.124], [-6.391, -7.62, -8.104], [-1.256, -2.468, -8.02], [-2.588, -2.557, -7.274], [-2.564, -5.119, -7.232], [-7.65, -7.655, -7.222], [-2.583, -0.036, -7.195], [-5.066, -2.492, -7.182], [-5.116, -5.136, -7.18], [-2.57, -3.835, -6.324], [-5.106, -3.839, -6.307], [-2.567, -6.394, -6.307], [-5.112, -6.406, -6.298], [-5.095, -1.24, -6.287], [-2.569, -1.276, -6.294], [-1.282, -3.831, -5.418], [-3.835, -3.839, -5.408], [-1.282, -1.272, -5.403], [-6.402, -6.398, -5.4], [-3.829, -6.395, -5.398], [-3.828, -1.268, -5.39], [-6.391, -5.112, -4.516], [-1.277, -2.557, -4.514], [-3.839, -2.558, -4.511], [-3.837, -5.114, -4.505], [-1.278, -0.001, -4.495], [-6.391, -7.664, -4.488], [-5.113, -5.112, -3.606], [-5.111, -2.554, -3.608], [-2.558, -5.111, -3.607], [-2.558, -2.555, -3.613], [-2.554, 0.004, -3.599], [-0.003, -0.002, -3.596], [-5.11, -3.832, -2.71], [-5.11, -1.278, -2.71], [-2.555, -3.832, -2.71], [-2.555, -1.278, -2.71], [-5.11, -6.387, -2.71], [-2.555, -6.387, -2.71], [-3.832, -6.387, -1.807], [-3.832, -3.832, -1.807], [-6.387, -6.387, -1.807], [-1.278, -3.832, -1.807], [-1.278, -1.278, -1.807], [-3.832, -1.278, -1.807], [-3.832, -5.11, -0.903], [-3.832, -2.555, -0.903], [-6.387, -5.11, -0.903], [-1.278, -2.555, -0.903], [-1.278, 0.0, -0.903], [-3.832, 0.0, -0.903], [0.0, 0.0, 0.0], [-2.555, -5.11, 0.0], [-2.555, 0.0, 0.0], [-5.11, -5.11, 0.0], [-5.11, -2.555, 0.0], [-2.555, -2.555, 0.0], [-2.555, -6.387, 0.903], [-2.555, -3.832, 0.903], [-5.11, -6.387, 0.903], [-5.11, -3.832, 0.903], [-5.11, -1.278, 0.903], [-2.555, -1.278, 0.903], [-3.832, -1.278, 1.807], [-6.387, -6.387, 1.807], [-1.278, -1.278, 1.807], [-3.832, -6.387, 1.807], [-3.832, -3.832, 1.807], [-1.278, -3.832, 1.807], [-3.832, 0.0, 2.71], [-6.387, -5.11, 2.71], [-1.278, 0.0, 2.71], [-3.832, -5.11, 2.71], [-3.832, -2.555, 2.71], [-1.278, -2.555, 2.71], [-2.554, -2.557, 3.613], [-2.556, -0.002, 3.609], [-5.11, -2.557, 3.61], [0.002, 0.002, 3.612], [-2.554, -5.111, 3.615], [-5.11, -5.115, 3.61], [-5.109, -1.28, 4.514], [-2.556, -1.28, 4.511], [-2.558, -6.386, 4.514], [-5.112, -6.39, 4.513], [-5.116, -3.836, 4.509], [-2.559, -3.833, 4.512], [-6.388, -6.394, 5.412], [-1.281, -1.279, 5.408], [-3.827, -1.279, 5.42], [-3.837, -3.836, 5.408], [-6.391, -3.835, 5.414], [-3.834, -6.393, 5.415], [-6.378, -7.656, 6.308], [-1.275, -0.018, 6.307], [-6.386, -5.127, 6.312], [-1.28, -2.539, 6.312], [-3.836, -2.575, 6.314], [-3.834, -5.102, 6.316], [-5.098, -0.008, 7.219], [-2.556, -2.548, 7.223], [-2.549, -0.006, 7.229], [-2.548, -5.118, 7.223], [-5.117, -2.552, 7.223], [-5.116, -5.12, 7.228], [-2.584, -6.395, 8.104], [-2.6, -1.275, 8.121], [-5.051, -1.278, 8.122], [-5.184, -3.837, 8.131], [-2.504, -3.837, 8.141], [-5.046, -6.392, 8.139], [-1.287, -3.818, 8.945], [-3.824, -1.359, 8.952], [-3.799, -6.377, 8.949], [-3.875, -3.871, 9.755], [-1.271, -1.204, 9.809], [-6.41, -6.428, 9.814], [-3.666, -6.26, 10.918], [-3.739, -1.668, 10.931], [-1.405, -3.558, 11.311], [-5.198, -7.503, 12.056], [-5.154, -0.42, 12.343], [-3.8, -4.46, 12.408], [-5.181, -2.766, 13.288], [-6.421, -5.494, 13.572], [-2.607, -1.958, 13.634], [-3.818, -6.56, 13.735], [-5.136, -0.722, 14.862], [-3.848, -4.409, 14.896], [-5.242, -7.356, 15.486], [-1.266, -3.424, 15.482], [-2.653, -6.231, 16.743], [-3.869, -2.35, 16.832], [-1.376, -1.338, 16.78], [-5.235, -5.169, 16.745], [-5.19, -7.307, 18.039], [-1.334, -3.455, 18.06], [-5.112, -0.652, 18.677], [-3.84, -4.504, 18.671], [-2.53, -1.745, 19.976], [-6.414, -5.602, 19.905], [-3.818, -6.62, 19.935], [-5.049, -2.794, 19.983], [-5.081, -0.605, 21.21], [-3.859, -4.542, 21.254], [-5.189, -7.238, 21.857], [-1.339, -3.555, 21.85]]}, "structure_relaxed_in_r2scan": {"lattice_angstrom": [[-5.11, 0.0, 0.0], [-2.555, -7.665, 0.0], [-0.022, 3.214, 36.71]], "species": ["Ni", "Sc", "Sc", "Ni", "Ga", "Ga", "Ga", "Ga", "Ni", "Ni", "Sc", "Sc", "Sc", "B", "B", "B", "N", "N", "N", "N", "N", "N", "B", "B", "B", "B", "B", "B", "N", "N", "N", "N", "N", "N", "B", "B", "B", "B", "B", "B", "N", "N", "N", "N", "N", "N", "B", "B", "B", "B", "B", "B", "N", "N", "N", "N", "N", "N", "B", "B", "B", "B", "B", "B", "N", "N", "N", "N", "N", "N", "B", "B", "B", "B", "B", "B", "N", "N", "N", "N", "N", "N", "B", "B", "B", "B", "B", "B", "N", "N", "N", "N", "N", "N", "B", "B", "B", "B", "B", "B", "N", "N", "N", "N", "N", "N", "B", "B", "B", "B", "B", "B", "N", "N", "N", "N", "N", "N", "B", "B", "B", "B", "B", "B", "N", "N", "N", "N", "N", "N", "B", "B", "B", "Sc", "Sc", "Sc", "Ni", "Ni", "Ga", "Ga", "Ga", "Ga", "Ni", "Sc", "Sc", "Ni", "Ga", "Ga", "Ga", "Ga", "Sc", "Sc", "Ni", "Ni", "Ga", "Ga", "Ga", "Ga", "Sc", "Sc", "Ni", "Ni", "Ga", "Ga", "Ga", "Ga"], "cartesian_positions_angstrom": [[-6.538, -4.558, -13.804], [-3.908, -5.611, -13.641], [-5.158, -1.728, -13.553], [-2.559, -0.707, -13.355], [-6.514, -6.587, -12.393], [-2.742, -2.972, -12.347], [-5.237, -3.968, -11.854], [-3.612, -7.509, -11.538], [-1.223, -1.989, -10.831], [-5.147, -6.085, -10.566], [-2.584, -4.92, -10.286], [-3.698, -1.09, -9.934], [-5.156, -3.706, -9.172], [-1.254, -1.374, -8.972], [-4.081, -6.454, -8.944], [-6.151, -6.393, -8.892], [-1.277, -0.06, -8.18], [-3.826, -2.514, -8.178], [-3.827, -5.214, -8.168], [-6.432, -5.14, -8.156], [-6.377, -7.608, -8.116], [-1.259, -2.482, -8.038], [-2.584, -2.572, -7.282], [-2.572, -5.119, -7.253], [-7.634, -7.659, -7.231], [-2.581, -0.042, -7.204], [-5.069, -2.482, -7.204], [-5.113, -5.131, -7.204], [-2.566, -3.848, -6.345], [-5.103, -3.828, -6.333], [-2.563, -6.39, -6.317], [-5.11, -6.399, -6.315], [-5.087, -1.248, -6.301], [-2.562, -1.28, -6.309], [-1.286, -3.836, -5.441], [-3.825, -3.842, -5.43], [-1.273, -1.272, -5.421], [-6.393, -6.39, -5.406], [-3.833, -6.396, -5.414], [-3.824, -1.268, -5.401], [-6.396, -5.104, -4.519], [-1.282, -2.557, -4.528], [-3.828, -2.562, -4.521], [-3.826, -5.116, -4.517], [-1.28, -0.0, -4.508], [-6.379, -7.66, -4.499], [-5.11, -5.109, -3.62], [-5.108, -2.558, -3.622], [-2.555, -5.11, -3.609], [-2.555, -2.557, -3.614], [-2.55, 0.001, -3.603], [0.001, -0.0, -3.61], [-5.11, -3.832, -2.71], [-5.11, -1.278, -2.71], [-2.555, -3.832, -2.71], [-2.555, -1.278, -2.71], [-5.11, -6.387, -2.71], [-2.555, -6.387, -2.71], [-3.832, -6.387, -1.807], [-3.832, -3.832, -1.807], [-6.387, -6.387, -1.807], [-1.278, -3.832, -1.807], [-1.278, -1.278, -1.807], [-3.832, -1.278, -1.807], [-3.832, -5.11, -0.903], [-3.832, -2.555, -0.903], [-6.387, -5.11, -0.903], [-1.278, -2.555, -0.903], [-1.278, 0.0, -0.903], [-3.832, 0.0, -0.903], [0.0, 0.0, 0.0], [-2.555, -5.11, 0.0], [-2.555, 0.0, 0.0], [-5.11, -5.11, 0.0], [-5.11, -2.555, 0.0], [-2.555, -2.555, 0.0], [-2.555, -6.387, 0.903], [-2.555, -3.832, 0.903], [-5.11, -6.387, 0.903], [-5.11, -3.832, 0.903], [-5.11, -1.278, 0.903], [-2.555, -1.278, 0.903], [-3.832, -1.278, 1.807], [-6.387, -6.387, 1.807], [-1.278, -1.278, 1.807], [-3.832, -6.387, 1.807], [-3.832, -3.832, 1.807], [-1.278, -3.832, 1.807], [-3.832, 0.0, 2.71], [-6.387, -5.11, 2.71], [-1.278, 0.0, 2.71], [-3.832, -5.11, 2.71], [-3.832, -2.555, 2.71], [-1.278, -2.555, 2.71], [-2.554, -2.551, 3.616], [-2.553, 0.003, 3.616], [-5.108, -2.55, 3.616], [0.0, 0.003, 3.617], [-2.554, -5.105, 3.615], [-5.109, -5.107, 3.614], [-5.109, -1.272, 4.52], [-2.557, -1.273, 4.519], [-2.555, -6.381, 4.519], [-5.104, -6.381, 4.517], [-5.109, -3.827, 4.518], [-2.55, -3.827, 4.523], [-6.381, -6.38, 5.413], [-1.278, -1.271, 5.418], [-3.831, -1.274, 5.421], [-3.832, -3.826, 5.42], [-6.38, -3.822, 5.422], [-3.831, -6.379, 5.423], [-6.379, -7.646, 6.314], [-1.274, -0.002, 6.317], [-6.38, -5.111, 6.318], [-1.277, -2.536, 6.327], [-3.834, -2.561, 6.327], [-3.827, -5.088, 6.326], [-5.099, 0.009, 7.214], [-2.552, -2.541, 7.229], [-2.549, 0.005, 7.226], [-2.544, -5.109, 7.22], [-5.116, -2.537, 7.23], [-5.106, -5.108, 7.228], [-2.586, -6.381, 8.102], [-2.605, -1.262, 8.125], [-5.053, -1.25, 8.124], [-5.18, -3.816, 8.124], [-2.507, -3.825, 8.131], [-5.044, -6.381, 8.141], [-1.289, -3.868, 8.959], [-3.83, -1.364, 8.94], [-3.794, -6.376, 8.936], [-3.871, -3.876, 9.735], [-1.276, -1.22, 9.802], [-6.405, -6.401, 9.801], [-3.656, -6.28, 10.893], [-3.769, -1.684, 10.921], [-1.418, -3.577, 11.312], [-5.219, -7.513, 12.076], [-5.184, -0.436, 12.355], [-3.883, -4.526, 12.403], [-5.231, -2.807, 13.29], [-6.464, -5.54, 13.605], [-2.652, -2.0, 13.619], [-3.842, -6.595, 13.778], [-5.174, -0.775, 14.871], [-3.864, -4.404, 14.897], [-5.289, -7.398, 15.49], [-1.298, -3.448, 15.495], [-2.689, -6.256, 16.727], [-3.892, -2.351, 16.848], [-1.401, -1.353, 16.782], [-5.255, -5.193, 16.732], [-5.226, -7.346, 18.032], [-1.36, -3.471, 18.057], [-5.146, -0.656, 18.673], [-3.868, -4.518, 18.659], [-2.556, -1.772, 19.996], [-6.462, -5.618, 19.87], [-3.867, -6.637, 19.906], [-5.081, -2.817, 19.963], [-5.103, -0.614, 21.183], [-3.89, -4.56, 21.245], [-5.223, -7.215, 21.822], [-1.348, -3.59, 21.834]]}}], "notes_on_the_results": {"notes": ["the search could add or remove atoms at the chemical potentials given, as if from a reservoir, and the interface energy includes what that gained; had the two crystals been their only source, with pure elements left over, the same cells would give 4.28 J/m², or less if those elements reacted in turn"]}, "run_times": ["structure search with the learned potential PET-MAD (166 atoms): 1,432 s on 16 vCPUs (AMD EPYC).", "r²SCAN relaxation in our DFT code (166 atoms): 297 s on 16 vCPUs (Intel Xeon).", "r²SCAN single point in our DFT code (166 atoms): 605 s on 16 vCPUs (AMD EPYC)."]}